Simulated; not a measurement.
{"formula": "RhSeF", "space_group": "P3m1", "property": "Raman spectrum", "method": {"name": "harmonic modes at Γ, from force constants by displacements in r²SCAN+rVV10, and Born charges and Raman tensors by perturbation theory in r²SCAN, with Placzek's formula for a powder's areas at 532 nm and 300 K, off resonance", "program": "The DFT code, with our own scripts for the modes, their symmetries and their areas", "known_error": "In our tests on 40 insulators, half of 110 measured Raman lines were met within 1.4%, and nine in ten within 7%; the line of largest area was the one that is measured strongest in 8 of 10 crystals (whose spectra we took from memory), and no efficiency was set against a measured one."}, "notes": ["Strongest means of largest area. Widths aren't calculated, and a narrow line may stand taller.", "Only a few kinds of bond are examined in naming a mode's motion, so it may also stretch others.", "Stability away from Γ wasn't calculated."], "caution": "Some of these results are doubtful; see the notes after them.", "structure": {"cell": {"a": 3.394, "c": 4.834}, "sites": [["Rh", "1a", 0, 0, 0], ["Se", "1b", "1/3", "2/3", 0.2677], ["F", "1c", "2/3", "1/3", 0.7602]], "relaxed_in": "r²SCAN+rVV10", "starting_structure": "a calculated one from the Open Quantum Materials Database"}, "values": {"lines_allowed_by_symmetry": 4, "strongest_line_cm-1": 352, "strongest_line_percent_of_area": 35, "strongest_line_efficiency_1e-9_per_cm_per_sr": 2700, "total_efficiency_1e-9_per_cm_per_sr": 7600, "lines": [{"frequency_cm-1": 213, "symmetry": "E", "area_percent_of_strongest": 77, "kinetic_energy_and_motion": "F 77%, Se 23%; stretches Rh–F"}, {"frequency_cm-1": 277, "symmetry": "A1", "area_percent_of_strongest": 60, "kinetic_energy_and_motion": "F 67%, Se 31%"}, {"frequency_cm-1": 289, "symmetry": "E", "area_percent_of_strongest": 49, "kinetic_energy_and_motion": "Rh 49%, Se 37%; stretches Rh–Se"}, {"frequency_cm-1": 352, "symmetry": "A1", "area_percent_of_strongest": 100, "kinetic_energy_and_motion": "Rh 47%, Se 29%, F 24%; stretches Rh–Se"}], "optical_modes_by_where_symmetry_allows_them": {"Raman and infrared": "2A1 + 2E"}, "mean_electronic_permittivity": 9.36}, "ground_state": {"method": "r²SCAN+rVV10", "program": "dft", "energy_above_hull_meV_per_atom": 0, "magnetic_order": "none"}, "notes_on_the_results": {"notes": ["The line at 213 cm⁻¹ is 77% as strong as the strongest, so the calculation's error could make them change places.", "In the vibration at 352 cm⁻¹, with the largest move of an atom taken as 0.1 Å, the first-order changes of length include +0.08 Å for Rh–F (2.28 Å long) and −0.06 Å for Rh–Se (2.35 Å long).", "With a least direct gap of only 1.81 eV in r²SCAN+rVV10, the Raman strengths are rough, and in our test a gap of 1.2 eV gave ZnO the wrong strongest line. They grow fast as a gap narrows, so any error in the gap shows in them, and a laser of 2.33 eV that is near the real gap, or above it, gives other strengths, by resonance.", "Polar modes are given at their transverse frequencies, with only the Raman area that is scattered within about 15 cm⁻¹ of those. Their longitudinal and oblique waves scatter at other frequencies, up to 365 cm⁻¹, and are left out of the lines, the total and the shares.", "The remaining notes are on the crystal's structure and ground state.", "In our tests on compounds of Rh, Ir, Pd, Pt or Au with oxygen or a halogen, so narrow a gap in r²SCAN+rVV10 was typically 45 to 65% narrower than HSE06's, which may itself be too wide."]}, "run_times": {"this_property": ["r²SCAN+rVV10 finite-difference Γ-point phonons with their ground state (3 atoms, 384 k-points): 22 s on 4 vCPUs (AMD EPYC).", "r²SCAN DFPT permittivity and Born charges with their ground state (3 atoms, 384 k-points, further k-points of its own for the field's response): 13 s on 4 vCPUs (AMD EPYC).", "r²SCAN DFPT Raman tensors and χ⁽²⁾ with their ground state (3 atoms, 245 k-points, further k-points of its own for the field's response): 19 s on 16 vCPUs (AMD EPYC).", "Together these used 7.4 vCPU-minutes."]}}